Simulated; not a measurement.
{"material": "amorphous Hf₅₈Ti₃₃Si₉ oxide", "family": "amorphous high-κ oxides", "design": {"base": "Hf", "second": "Si", "second_percent": 9, "third": "Ti", "third_percent": 33, "fourth": null, "fourth_percent": 0, "nitrogen": 0}, "nominal_atomic_percent": {"Hf": 19.33, "O": 66.67, "Si": 3.0, "Ti": 11.0}, "method": "One cell of this glass, which learned potentials quenched from the melt and DFT then relaxed. One cell's values scatter about the glass's. Springs kept the hot anions from pairing. So fast a quench leaves more disorder than a real glass has, and the composition may really crystallise or unmix. VASP then calculated the cells in r²SCAN+rVV10 at one k-point, without spin. A cell counts as relaxed if no force is over 0.15 eV/Å. A learned potential proposes how the ions follow a strain or a field, and directions in which it slides are pinned. That can leave one cell's modulus a fifth too high. The moduli are Voigt's averages, an upper bound. Neighbours are counted within 1.32 times the cation's usual distance to its three nearest anions, and their means are over the cations. The mean bond length averages each kind of bond's median. The formation energy is from the elements' crystals and molecules, whose runs had their own cutoff and k-meshes, with no correction. The electrons' responses are plain r²SCAN's. The spectrum is of independent electrons on a finer mesh, with the empty bands raised by HSE06's shift. Tauc's line is fitted where α is 30,000 to 200,000 per cm, and no gap is given where it ends well below the cells' lowest transitions. The index is at 633 nm, from ε∞ in a finite field, with that spectrum's dispersion.", "check_against_measurements": {"summary": "Against measurements on dense films and bulk glasses of oxides and oxynitrides, this method's mean error, and its root-mean-square error in a change, were: density 1% low and 5% (45 cases); Young's modulus 18% low and 21% (29 cases); index 1% high and 3% (34 cases); dielectric constant κ 3% low and 37% (76 cases); Tauc gap 13% low and 23% (31 cases, and 1 with no value). Over amorphous materials of all sorts, they were 1% high and 2% for 50 bond lengths, and 1% high and 13% for 53 coordination numbers. No formation energy or thermal conductivity was compared.", "properties": {"density": {"bar": "met", "least_change_taken_as_resolved": "12%"}, "Young's modulus": {"bar": "missed, with an error in a change of 21% (23% among films), against a bar of 11% and 64% for predicting no change", "least_change_taken_as_resolved": "26%"}, "refractive index": {"bar": "missed, with an error in a change of 4.1% among films, against a bar of 3.5% and 19% for predicting no change", "least_change_taken_as_resolved": "7%"}, "dielectric constant κ": {"bar": "missed, with an error in a change of 37% (45% among films), against a bar of 15% and 90% for predicting no change", "least_change_taken_as_resolved": "57%"}, "Tauc gap": {"bar": "missed, with an error in a change of 23%, against a bar of 9% and 39% for predicting no change", "least_change_taken_as_resolved": "26%"}, "mean bond length": {"bar": "missed, with an error in a change of 2.7% among films, against a bar of 2% and 22% for predicting no change", "least_change_taken_as_resolved": "4%"}, "mean coordination number": {"bar": "missed, with an error in a change of 13% (15% among films), against a bar of 10% and 69% for predicting no change", "least_change_taken_as_resolved": "17%"}}}, "atoms_in_the_cell": {"Hf": 19, "O": 66, "Si": 3, "Ti": 11}, "density_g_per_cm3": 7.04, "youngs_modulus_gpa": 127.759, "mean_coordination": 6.061, "mean_bond_length_angstrom": 2.036, "formation_energy_ev_per_atom": -3.492, "static_dielectric_constant": 17.908, "refractive_index": 2.122, "tauc_gap_ev": 4.429, "bulk_modulus_gpa": 118.915, "shear_modulus_gpa": 48.359, "electronic_dielectric_constant": 4.334, "hse06_gap_between_levels_at_gamma_ev": 4.584, "failures": [], "structure_from_the_learned_potential": {"cubic_cell_side_angstrom": 10.642, "positions_angstrom": {"Hf": [[2.237, 8.357, 7.585], [5.899, 2.546, 1.427], [9.529, 1.801, 2.986], [8.005, 5.145, 5.451], [6.771, 5.916, 2.309], [1.874, 0.074, 4.997], [9.522, 1.8, 6.607], [3.888, 2.659, 4.361], [3.948, 10.2, 2.42], [0.509, 9.742, 2.119], [10.27, 1.696, 10.098], [2.543, 10.316, 9.914], [5.65, 8.698, 10.043], [0.487, 4.585, 4.747], [4.997, 10.383, 7.114], [4.901, 7.752, 4.786], [2.063, 2.063, 7.662], [3.076, 5.507, 2.802], [2.414, 2.375, 1.332]], "O": [[3.697, 0.83, 8.542], [8.885, 8.437, 9.462], [10.586, 8.439, 3.628], [4.285, 9.719, 0.463], [8.283, 2.104, 8.342], [1.505, 3.98, 6.773], [6.114, 6.238, 5.846], [0.786, 1.488, 5.968], [7.695, 4.367, 7.283], [1.789, 1.791, 9.945], [1.027, 6.073, 3.318], [1.098, 6.313, 5.974], [2.307, 6.316, 8.221], [5.022, 6.188, 3.213], [3.316, 1.333, 5.948], [8.171, 6.98, 7.11], [0.291, 10.257, 10.268], [3.86, 5.548, 10.216], [2.531, 4.13, 4.354], [9.388, 3.543, 10.463], [9.101, 5.59, 1.764], [0.31, 0.447, 3.643], [2.776, 1.32, 3.311], [5.98, 1.531, 7.874], [6.571, 1.697, 10.334], [9.876, 8.282, 1.331], [5.989, 8.559, 6.512], [5.127, 8.951, 3.314], [2.709, 6.989, 1.464], [4.162, 2.168, 0.267], [6.28, 4.467, 0.951], [7.796, 7.475, 3.113], [7.28, 4.659, 3.736], [5.256, 1.109, 2.884], [5.883, 6.978, 8.608], [1.186, 8.958, 5.823], [5.779, 2.828, 4.945], [7.566, 2.074, 2.504], [0.107, 2.248, 8.242], [6.009, 3.972, 9.137], [2.293, 9.317, 3.415], [0.497, 5.818, 10.635], [6.499, 10.054, 8.727], [2.18, 0.092, 1.269], [8.539, 1.396, 4.799], [6.015, 0.196, 5.403], [5.995, 7.018, 0.557], [9.391, 0.168, 1.69], [9.551, 6.07, 4.607], [1.861, 4.284, 1.45], [10.395, 5.395, 8.072], [3.11, 6.953, 4.488], [9.54, 3.702, 5.698], [1.514, 10.261, 8.052], [2.048, 8.296, 9.85], [10.327, 3.661, 3.128], [3.612, 9.209, 5.986], [0.301, 2.236, 1.312], [9.422, 10.486, 7.177], [4.143, 3.511, 2.456], [6.999, 9.43, 0.721], [8.102, 5.724, 9.577], [3.543, 3.339, 8.204], [0.151, 7.984, 7.991], [8.661, 0.3, 9.74], [4.027, 9.007, 8.551]], "Si": [[6.551, 7.179, 7.13], [7.215, 0.942, 9.002], [1.22, 5.45, 7.383]], "Ti": [[6.673, 1.409, 4.317], [7.877, 3.982, 8.944], [2.186, 6.553, 10.456], [10.18, 9.623, 8.526], [9.287, 6.764, 8.627], [1.363, 7.618, 4.532], [4.765, 2.416, 9.043], [5.581, 5.588, 10.056], [9.494, 7.047, 2.894], [10.453, 4.479, 1.111], [8.708, 9.494, 0.448]]}}, "structure_relaxed_by_dft": {"cubic_cell_side_angstrom": 10.606, "positions_angstrom": {"Hf": [[2.233, 8.325, 7.551], [5.886, 2.542, 1.428], [9.504, 1.794, 2.972], [7.969, 5.111, 5.422], [6.769, 5.906, 2.279], [1.878, 0.075, 4.986], [9.486, 1.796, 6.592], [3.898, 2.655, 4.349], [3.934, 10.178, 2.405], [0.514, 9.713, 2.117], [10.24, 1.678, 10.08], [2.542, 10.283, 9.882], [5.624, 8.662, 10.005], [0.489, 4.572, 4.726], [4.982, 10.346, 7.091], [4.893, 7.71, 4.751], [2.054, 2.05, 7.642], [3.069, 5.493, 2.785], [2.405, 2.367, 1.332]], "O": [[3.685, 0.826, 8.508], [8.852, 8.399, 9.433], [10.537, 8.427, 3.631], [4.276, 9.71, 0.454], [8.254, 2.094, 8.307], [1.509, 3.951, 6.741], [6.089, 6.191, 5.825], [0.779, 1.467, 5.962], [7.688, 4.345, 7.269], [1.779, 1.776, 9.918], [1.014, 6.06, 3.299], [1.107, 6.287, 5.956], [2.311, 6.289, 8.202], [5.011, 6.164, 3.193], [3.314, 1.348, 5.928], [8.149, 6.951, 7.091], [0.295, 10.218, 10.219], [3.83, 5.513, 10.213], [2.519, 4.113, 4.327], [9.347, 3.525, 10.446], [9.041, 5.6, 1.758], [0.324, 0.458, 3.63], [2.779, 1.309, 3.308], [5.96, 1.524, 7.835], [6.551, 1.706, 10.294], [9.848, 8.251, 1.332], [5.951, 8.52, 6.487], [5.103, 8.928, 3.294], [2.69, 6.988, 1.464], [4.151, 2.146, 0.271], [6.284, 4.445, 0.929], [7.747, 7.474, 3.134], [7.251, 4.631, 3.697], [5.236, 1.122, 2.889], [5.856, 6.948, 8.58], [1.166, 8.926, 5.802], [5.795, 2.815, 4.942], [7.551, 2.06, 2.479], [0.101, 2.233, 8.222], [5.971, 3.967, 9.082], [2.275, 9.275, 3.396], [0.46, 5.824, 10.596], [6.481, 10.013, 8.694], [2.165, 0.098, 1.269], [8.522, 1.379, 4.777], [5.983, 0.18, 5.374], [5.968, 6.992, 0.553], [9.372, 0.178, 1.667], [9.518, 6.05, 4.602], [1.849, 4.284, 1.434], [10.368, 5.352, 8.052], [3.099, 6.926, 4.462], [9.511, 3.675, 5.66], [1.513, 10.228, 8.01], [2.041, 8.269, 9.812], [10.279, 3.67, 3.099], [3.585, 9.201, 5.95], [0.313, 2.218, 1.321], [9.356, 10.445, 7.152], [4.136, 3.507, 2.438], [6.967, 9.401, 0.722], [8.067, 5.706, 9.555], [3.516, 3.34, 8.206], [0.158, 7.946, 7.965], [8.631, 0.297, 9.715], [4.014, 8.97, 8.521]], "Si": [[6.528, 7.145, 7.103], [7.193, 0.935, 8.969], [1.23, 5.419, 7.362]], "Ti": [[6.668, 1.385, 4.303], [7.852, 3.967, 8.936], [2.169, 6.535, 10.423], [10.145, 9.59, 8.486], [9.271, 6.732, 8.606], [1.357, 7.601, 4.514], [4.745, 2.401, 9.018], [5.551, 5.555, 10.014], [9.447, 7.05, 2.909], [10.403, 4.487, 1.118], [8.677, 9.454, 0.45]]}}, "run_times": ["melt and quench on the learned potential PET-MAD-S 1.6 (with VASP's single points, to correct its pressure), 6 runs (99 to 102 atoms): 7,117 to 8,362 s each on 4 vCPUs (AMD EPYC).", "r²SCAN+rVV10 relaxation in VASP, 6 runs (99 to 102 atoms): 370 to 2,966 s each on 16 vCPUs (AMD EPYC, Intel Xeon).", "r²SCAN response to a field in VASP, 4 runs (99 to 102 atoms): 1,689 to 2,673 s each on 16 vCPUs (AMD EPYC, Intel Xeon).", "r²SCAN+rVV10 force constants in VASP, 4 runs (99 to 102 atoms): 881 to 2,260 s each on 16 vCPUs (AMD EPYC, Intel Xeon).", "r²SCAN+rVV10 elastic constants in VASP, 6 runs (99 to 102 atoms): 1,069 to 3,431 s each on 16 vCPUs (AMD EPYC, Intel Xeon).", "HSE06 levels in VASP, 4 runs (99 to 102 atoms): 187 to 385 s each on 16 vCPUs (AMD EPYC, Intel Xeon).", "r²SCAN optical spectrum in VASP, 4 runs (99 to 102 atoms): 658 to 1,050 s each on 16 vCPUs (AMD EPYC, Intel Xeon)."]}